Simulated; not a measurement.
{"formula": "BaPtGe3", "space_group": "I4mm", "property": "electron–phonon coupling and superconductivity", "method": {"name": "Harmonic phonons and their coupling to the electrons by linear response in PBEsol, with spin–orbit coupling, and then the isotropic Eliashberg equations, with an assumed μ* of 0.13, the conventional value (arXiv:cond-mat/9604124), which we take at the phonons' root mean square energy", "program": "dft", "known_error": "In our tests on 11 heavy superconductors it gave 0.4 to 3.4 times the measured transition temperatures, and typically 0.8 times."}, "notes": ["The mesh of phonons stands for a supercell 13 Å wide. The electrons' smearing of 0.4 eV, with which the phonons were calculated, can hide a weak charge-density wave. For the sums over the Fermi surface, the phonons and their coupling were interpolated onto a much denser mesh.", "A transition temperature of zero means that none was found down to 0.1 K.", "It's in PBEsol since we don't run r²SCAN's linear response with spin–orbit coupling."], "caution": "Some of these results are doubtful; see the notes after them.", "structure": {"cell": {"a": 4.588, "c": 10.292}, "sites": [["Ba", "2a", 0, 0, 0], ["Pt", "2a", 0, 0, 0.3507], ["Ge", "2a", 0, 0, 0.5993], ["Ge", "4b", 0, 0.5, 0.2453]], "relaxed_in": "r²SCAN", "starting_structure": "a measured one from the Crystallography Open Database"}, "values": {"electron_phonon_coupling_lambda": 0.35, "lambda_by_the_element_that_moves": {"Ba": 0.07, "Pt": 0.07, "Ge": 0.21}, "three_lowest_branches_share_of_lambda_percent": 23, "most_strongly_coupled_share_of_the_zone_that_gives_half_of_lambda_percent": 42, "superconducting_temperature_K": 0.0, "superconducting_temperature_at_other_mu_star_K": {"0.10": 0.26, "0.16": 0}, "superconducting_temperature_anisotropic_K": 0.0, "sommerfeld_coefficient_with_phonon_enhancement_mJ_per_K2_per_mol_of_formula_units": 4.7, "states_of_both_spins_at_fermi_level_per_eV_per_atom": 0.3, "plasma_energy_eV": 4.4, "root_mean_square_fermi_speed_1e6_m_per_s": 0.72, "coupling_weighted_logarithmic_mean_phonon_energy_meV": 14, "coupling_weighted_root_mean_square_phonon_energy_meV": 17, "lambda_times_mean_square_phonon_energy_meV2": 98, "phonon_energy_below_which_half_of_lambda_lies_meV": 16, "highest_phonon_energy_meV": 29}, "ground_state": {"method": "r²SCAN", "program": "dft", "energy_above_hull_meV_per_atom": 0, "magnetic_order": "none"}, "notes_on_the_results": {"notes": ["The values aren't for the structure given, but for the one to which it relaxes again in PBEsol without spin–orbit coupling, where its volume is 2.6% smaller.", "With an eighth of the points on the mesh for the Fermi surface, λ comes out within 1%. The full mesh's density of states is within 3% of the converged one. The phonons' own mesh wasn't refined. At q = (0.5, 0, 0.5) in the reciprocal axes of the cell that is given, where a distortion would double the primitive cell, the phonons are merely interpolated, so an instability there could be missed."]}, "run_times": {"this_property": ["PBEsol single point, 2 runs (5 atoms): 5 s (75 k-points) and 11 s (864 k-points) on 4 vCPUs (AMD EPYC).", "PBEsol relaxation (5 atoms, 400 k-points, 6 steps): 13 s on 4 vCPUs (AMD EPYC).", "PBEsol+SOC DFPT electron–phonon coupling with its ground state, Boltzmann resistivity and Eliashberg equations (5 atoms, 432 k-points, 16-point q-mesh, 8,192-point fine k- and q-mesh): 1.8 h on 60 vCPUs (Intel Xeon).", "Together these used 110 vCPU-hours."]}}